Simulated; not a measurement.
{"formula": "BaPdAlSi2", "space_group": "I-4m2", "property": "optical response and colour of a metal", "method": {"name": "r²SCAN", "program": "dft", "known_error": "In our tests on 21 metals, its reflectance near 633 nm missed the measured one by 4 percentage points in the median, but by 19 to 28 in copper, TiN and AuAl₂, and in an earlier test by 38 in VN."}, "notes": ["The spectrum is that of independent particles, without local fields or spin–orbit coupling. The free electrons' damping isn't calculated, but taken as 0.1 eV. The transitions between bands are smeared by 0.1 eV, and their lifetimes, which would smooth peaks and dips, are left out.", "A reflectance is a flat surface's at normal incidence, and the colour is that of its mirror reflection in daylight. They and ε are means over polarisations. The film is free-standing and has that mean ε, and the sunlight is AM1.5G. The sphere is far smaller than the wavelength, and a value for a range is a mean over photon energy. The dip is the lowest clear local minimum from 390 to 750 nm, and its place is only rough.", "The lowest plasmon is taken as the first energy at which ε₁ rises through zero with an ε₂ under 2, or under 5 if that zero is sharp. The strongest peak of energy loss can lie far higher. Over 8 eV ε₁ often grazes zero, so the plasmon can be many eV wide, and another zero could have counted. Its energy hasn't been tested against measurement."], "structure": {"cell": {"a": 4.328, "c": 10.757}, "sites": [["Ba", "2a", 0, 0, 0], ["Pd", "2c", 0, 0.5, 0.25], ["Al", "2d", 0, 0.5, 0.75], ["Si", "4e", 0, 0, 0.3783]], "relaxed_in": "r²SCAN", "starting_structure": "a calculated one from the Alexandria database"}, "values": {"unscreened_plasma_energy_of_free_electrons_eV": 4.12, "least_unscreened_plasma_energy_over_polarisations_eV": 3.11, "polarisation_of_plasmon_and_onset": "across c", "lowest_plasmon_eV": 12.84, "interband_onset_eV": null, "reflectance_percent": {"450 nm": 49, "550 nm": 51, "633 nm": 46, "650 nm": 46}, "permittivity_at_633_nm": {"ε1": 6.5, "ε2": 18}, "dip_in_reflectance": {"wavelength_nm": 670, "reflectance_percent": 45}, "interband_ε2": {"0.5 eV": 7.7, "0.75 eV": 19, "1 eV": 23, "1.25 eV": 14, "1.5 eV": 19, "2 eV": 17, "3 eV": 13, "5 eV": 8.4}, "colour_CIELAB": {"L*": 76, "a*": -3, "b*": 1, "C*": 3}, "sunlight_absorbed_by_an_opaque_piece_percent": 49, "daylight_through_a_10_nm_film_percent": 24, "width_of_hyperbolic_range_eV": 0.0, "absorption_of_a_small_sphere_in_water_um2_per_um3": {"400 to 700 nm": 14, "700 to 1350 nm": 6.7}, "mean_interband_ε2_from_800_to_2500_nm": 17}, "ground_state": {"method": "r²SCAN", "program": "dft", "energy_above_hull_meV_per_atom": 99, "magnetic_order": "none"}, "notes_on_the_results": {"notes": ["The free electrons' plasma energy is 4.12 eV (4.5 across c and 3.1 along c). The plasmon is given for light polarised across c, where the crystal conducts best. That polarisation's ε₁ first rises through zero at 1.29 eV, but with an ε₂ of 13 that is too damped to count as a plasmon. The lowest zero that is sharp, or has little loss, is the plasmon at 12.84 eV.", "Up to 8 eV, the mean ε₂ of the transitions between bands has local peaks of 25 at 0.9 eV and 20 at 2.2 eV. For light polarised across c, the ε₂ of the transitions between bands is already over 1 at 0.3 eV, the lowest energy that is looked at, so no onset is given. A clear window, in which it stays under 1 just above the plasmon, is looked for only where the plasmon lies under 5 eV.", "At 633 nm, by axis, ε is 8.5 + 13i across c and 2.5 + 28i along c. Depending on the polarisation, it reflects 40% across c and 57% along c, a contrast of 17 points.", "The absorption of a small sphere of it in water has no strong, clear peak between 0.5 and 5 eV, but rises to 59 μm² per μm³ by 5 eV. The sphere's plasmon needs ε₁ near −3.5 and a small ε₂.", "From 2.16 eV to 3.26 eV, ε₁ is negative for one polarisation and positive for another, and that is the widest of several such stretches. But to count as hyperbolic it has to be larger in size than ε₂ in both, and no such range is 0.05 eV wide. Within that stretch it comes nearest at 2.56 eV, where ε is 3.8 + 16i across c and −3.4 + 17i along c."]}, "run_times": {"this_property": ["r²SCAN single point with independent-particle optics (5 atoms, 576 k-points, 60 bands, k·p interpolation between the k-points): 34 s on 4 vCPUs (AMD EPYC)."]}}